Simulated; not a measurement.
{"formula": "W", "space_group": "Im-3m", "property": "dilute substitutional solute", "of": {"solute": "Te"}, "method": {"name": "r²SCAN supercell, relaxed in a fixed cell and corrected for its strain", "program": "dft", "known_error": "In pure non-magnetic metals, plain r²SCAN missed 22 measured heats of solution by 0.13 eV on average and up to 0.5, 32 changes of volume by 0.6 Å³ and up to 3.8, with transition metals' the worst, and 18 bindings with a vacancy by 0.07 eV and up to 0.2, and all three heats at saturation were 0.3 to 0.7 eV too high."}, "notes": ["One atom of Te took the place of one of W in a supercell of 54 atoms that repeats every 9.5 Å, and the atoms were relaxed in the fixed cell.", "No site between the atoms was calculated. Each relaxation kept its starting symmetry, so a lower form with less would have been missed. Zero-point motion and the entropy of vibrations are left out.", "The values leave out spin–orbit coupling."], "values": {"replaces": "W", "heat_of_solution_from_its_element_eV": 3.07, "heat_of_solution_at_saturation_eV": 3.25, "change_of_volume_Å3_per_solute_atom": 3.4, "strongest_binding_with_a_neighbouring_vacancy_eV": 1.12}, "structure": {"cell": {"a": 3.169}, "sites": [["W", "2a", 0, 0, 0]], "relaxed_in": "r²SCAN", "starting_structure": "a measured one from the Crystallography Open Database"}, "ground_state": {"method": "r²SCAN", "program": "dft", "energy_above_hull_meV_per_atom": 0, "magnetic_order": "none"}, "notes_on_the_results": {"notes": ["Its heat of solution is 3.07 eV, counted from trigonal Te (space group P3_121). At saturation the heat is 3.25 eV, with a chemical potential, counted from the element at 0 K, of −0.18 eV for Te, in equilibrium with solid WTe₂ from the Materials Project. The higher that is, the less dissolves.", "Relaxing moves the nearest atoms: 14 W by 0.04 Å outwards on average. By the cell's stress and the host's bulk modulus, each atom of Te would swell the crystal by 3.4 Å³, or 21% of a mean atom's volume. No moment was put on the solute.", "Its binding energy with a vacancy of W at 2.74 Å is 1.12 eV, so they attract. There the Te moves 0.36 Å towards the empty site. With other neighbours it is 0.43 eV for W at 3.17 Å. Each is counted from the solute and the vacancy in cells of their own, with every cell corrected for its strain."]}, "run_times": {"this_property": ["Choice of a supercell: 3 s on 16 vCPUs (Intel Xeon).", "r²SCAN single point, 3 runs (1 atom, 24×24×24 k-mesh): 5 s each on 4 vCPUs (AMD EPYC), summing to 15 s.", "r²SCAN single point, 8 runs: from 25 s (54 atoms, 3×3×3 k-mesh, spin-polarised) to 2.8 min (53 atoms, 256 k-points) on 16 vCPUs (AMD EPYC), summing to 9.4 min.", "r²SCAN relaxation in a fixed cell, 8 runs (3×3×3 k-mesh): from 13 s (54 atoms, 4 steps) to 53 s (53 atoms, 5 steps) on 16 vCPUs (AMD EPYC), summing to 3.9 min.", "Together these used 3.6 vCPU-hours.", "Its runs, timed or not, include those on the perfect crystal, but not any shared ones behind its elements' energies and its competing phases."]}}